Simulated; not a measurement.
{"formula": "CsRbGeO3", "space_group": "C2/m", "property": "Bader charges", "method": {"name": "r²SCAN, with Bader's analysis of the density", "program": "our DFT code", "known_error": "In our tests on over 100 crystals, our DFT code's and VASP's mean charges of an element differed by 0.01 e in the median, and by about 0.3 e at most, in perchlorates, where our DFT code's match a calculation with all the electrons."}, "notes": ["A Bader charge is not an oxidation state: in a salt it's usually smaller, and in an alloy it also counts how the atoms share the space.", "Our own script averages the atoms' charges, and gives any maximum of the density on a bond between two like atoms of a non-metal or metalloid to those atoms.", "The remaining notes are on the crystal's structure and ground state.", "The gap in r²SCAN is typically 20 to 30% too narrow, by our tests."], "values": {"mean_charges_e": {"Cs": 0.86, "Rb": 0.86, "Ge": 2.31, "O": -1.34}, "mean_basin_volumes_Å3": {"Cs": 34.9, "Rb": 25.8, "Ge": 8.8, "O": 18.2}}, "structure": {"cell": {"a": 11.945, "b": 6.232, "c": 8.507, "beta": 128.42}, "sites": [["Cs", "4i", 0.1896, 0, 0.7939], ["Rb", "4i", 0.4395, 0, 0.6654], ["Ge", "4i", 0.1233, 0, 0.1872], ["O", "4g", 0, 0.2058, 0], ["O", "4i", 0.1235, 0, 0.3891], ["O", "4i", 0.2853, 0, 0.2336]], "relaxed_in": "r²SCAN", "starting_structure": "a calculated one, made by putting other elements into a structure from the Materials Project or the Crystallography Open Database and relaxing it with the learned potential PET-OMat"}, "ground_state": {"method": "r²SCAN", "program": "our DFT code", "energy_above_hull_meV_per_atom": 2, "magnetic_order": "none"}, "run_times": {"this_property": ["Our DFT code, r²SCAN single point with Bader charges (12 atoms, 160 k-points): 40 s on 4 vCPUs (Intel Xeon)."]}}